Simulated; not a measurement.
{"formula": "Ba3Zr2S7", "space_group": "P4_2/mnm", "property": "formation and cohesive energy", "units": {"formation energy": "eV per atom", "cohesive energy": "eV per atom"}, "notes": ["The measured volume is a single paper's, mostly at room temperature, and other papers' can differ from it by 1 or 2%.", "These energies are for 0 K, without zero-point motion, and without spin–orbit coupling unless their method names it.", "The starting structure is a measured one from the Crystallography Open Database, with 48 atoms in the primitive cell.", "A method without structure_from relaxed the crystal itself. Its time sums all of its runs on this crystal, with any search of magnetic orders. A method with structure_from starts from that ground state, whose runs its time leaves out, and so does one with relaxed_again_from, which then relaxes the crystal by its own method. Runs on elements and free atoms, which many crystals share, are mostly left out too. Machines differ, so like runs' times can differ severalfold. K-points are counted before symmetry."], "calculated": {"the local density approximation": [{"method": "LDA", "program": "our DFT code", "notes": ["Its PAW files were made for PBE, and in tests two programs' LDA formation energies typically differed by 0.01 eV per atom, and by 0.02 in oxides."], "values": {"formation energy": -1.989}, "volume_above_measured_percent": -4.0, "vCPU_hours": 0.91, "longest_run": "Our DFT code, LDA single point with band energies (48 atoms, 32 k-points, bands at 24 k-points): 53 s on 16 vCPUs (Intel Xeon)"}], "GGAs": [{"method": "BLYP", "program": "our DFT code", "values": {"formation energy": -1.992}, "volume_above_measured_percent": 8.0, "vCPU_hours": 0.62, "longest_run": "Our DFT code, BLYP single point with band energies (48 atoms, 18 k-points, bands at 24 k-points): 32 s on 16 vCPUs (Intel Xeon)"}, {"method": "PBE", "program": "VASP 6.6.1", "values": {"formation energy": -1.907}, "volume_above_measured_percent": 2.9}, {"method": "PBE", "program": "our DFT code", "values": {"formation energy": -1.913}, "volume_above_measured_percent": 2.7, "vCPU_hours": 0.61, "longest_run": "Our DFT code, PBE relaxation (48 atoms, 16 k-points, 5 steps): 42 s on 16 vCPUs (Intel Xeon)"}, {"method": "PBEsol", "program": "our DFT code", "values": {"formation energy": -1.948}, "volume_above_measured_percent": -1.5, "vCPU_hours": 0.76, "longest_run": "Our DFT code, PBEsol single point with band energies (48 atoms, 32 k-points, bands at 24 k-points): 45 s on 16 vCPUs (AMD EPYC)"}, {"method": "PBEsol", "program": "VASP 6.6.1", "values": {"formation energy": -1.943}, "volume_above_measured_percent": -1.4}, {"method": "revPBE", "program": "our DFT code", "values": {"formation energy": -1.845}, "volume_above_measured_percent": 5.2, "vCPU_hours": 0.73, "longest_run": "Our DFT code, revPBE relaxation (48 atoms, 16 k-points, 6 steps): 46 s on 16 vCPUs (AMD EPYC)"}, {"method": "RPBE", "program": "our DFT code", "values": {"formation energy": -1.836}, "volume_above_measured_percent": 6.1, "vCPU_hours": 0.86, "longest_run": "Our DFT code, RPBE single point (48 atoms, 64 k-points): 44 s on 16 vCPUs (Intel Xeon)"}], "GGAs with dispersion forces": [{"method": "BEEF-vdW", "program": "VASP 6.6.1", "values": {"formation energy": -1.965}, "volume_above_measured_percent": 3.9}, {"method": "optB86b-vdW", "program": "VASP 6.6.1", "values": {"formation energy": -2.026}, "volume_above_measured_percent": 0.4}, {"method": "optB88-vdW", "program": "VASP 6.6.1", "values": {"formation energy": -2.078}, "volume_above_measured_percent": 1.8}, {"method": "PBE+D3", "program": "our DFT code", "values": {"formation energy": -1.982}, "volume_above_measured_percent": -0.4, "vCPU_hours": 0.81, "longest_run": "Our DFT code, PBE+D3 single point (48 atoms, 16 k-points, spin-polarised): 42 s on 16 vCPUs (AMD EPYC)"}, {"method": "rev-vdW-DF2", "program": "VASP 6.6.1", "values": {"formation energy": -2.018}, "volume_above_measured_percent": 0.6}, {"method": "revPBE+D3", "program": "our DFT code", "values": {"formation energy": -1.994}, "volume_above_measured_percent": -0.9, "vCPU_hours": 0.75, "longest_run": "Our DFT code, revPBE+D3 relaxation (48 atoms, 16 k-points, 6 steps): 39 s on 16 vCPUs (Intel Xeon)"}, {"method": "rVV10", "program": "VASP 6.6.1", "values": {"formation energy": -2.0}, "volume_above_measured_percent": 3.4}, {"method": "vdW-DF-cx", "program": "VASP 6.6.1", "values": {"formation energy": -2.011}, "volume_above_measured_percent": -0.7}, {"method": "vdW-DF2", "program": "VASP 6.6.1", "values": {"formation energy": -2.106}, "volume_above_measured_percent": 8.7}, {"method": "vdW-DF3-opt2", "program": "VASP 6.6.1", "values": {"formation energy": -2.022}, "volume_above_measured_percent": 0.1}], "meta-GGAs": [{"method": "LAK", "program": "VASP 6.6.1", "values": {"formation energy": -2.182}, "volume_above_measured_percent": 5.2}, {"method": "MS2", "program": "VASP 6.6.1", "values": {"formation energy": -2.075}, "volume_above_measured_percent": 1.7}, {"method": "revTPSS", "program": "VASP 6.6.1", "notes": ["In our tests this functional took one or more elements, which it isn't run on, to energies that seem too low by over 0.1 eV per atom. A compound could do the same."], "values": {"formation energy": -1.999}, "volume_above_measured_percent": 1.8}, {"method": "r²SCAN", "program": "our DFT code", "values": {"formation energy": -2.194, "cohesive energy": 5.37}, "volume_above_measured_percent": 2.4, "vCPU_hours": 0.46, "longest_run": "Our DFT code, r²SCAN single point (48 atoms, 16 k-points, spin-polarised): 28 s on 16 vCPUs (Intel Xeon)", "notes_on_the_results": {"notes": ["Its formation energy is from bcc Ba (space group Im-3m), ω-Zr (space group P6/mmm, lower in r²SCAN than its usual form) and orthorhombic S₈ (space group Fddd)."]}}, {"method": "r²SCAN", "program": "VASP 6.6.1", "values": {"formation energy": -2.198, "cohesive energy": 5.36}, "volume_above_measured_percent": 2.3, "notes_on_the_results": {"notes": ["Its formation energy is from bcc Ba (space group Im-3m), ω-Zr (space group P6/mmm, lower in r²SCAN than its usual form) and orthorhombic S₈ (space group Fddd)."]}}, {"method": "r²SCAN+D3", "program": "our DFT code", "values": {"formation energy": -2.217}, "volume_above_measured_percent": 0.9, "vCPU_hours": 0.6, "longest_run": "Our DFT code, r²SCAN+D3 single point with band energies (48 atoms, 16 k-points, bands at 26 k-points): 32 s on 16 vCPUs (Intel Xeon)"}, {"method": "r²SCAN+D4", "program": "our DFT code", "values": {"formation energy": -2.209}, "volume_above_measured_percent": 1.5, "vCPU_hours": 0.69, "longest_run": "Our DFT code, r²SCAN+D4 single point with band energies (48 atoms, 16 k-points, bands at 26 k-points): 60 s on 16 vCPUs (Intel Xeon)"}, {"method": "r²SCAN+rVV10", "program": "our DFT code", "values": {"formation energy": -2.214, "cohesive energy": 5.56}, "volume_above_measured_percent": 1.0, "vCPU_hours": 0.78, "longest_run": "Our DFT code, r²SCAN+rVV10 relaxation (48 atoms, 16 k-points, 5 steps): 46 s on 16 vCPUs (Intel Xeon)", "notes_on_the_results": {"notes": ["Its formation energy is from bcc Ba (space group Im-3m), ω-Zr (space group P6/mmm, lower in r²SCAN+rVV10 than its usual form) and orthorhombic S₈ (space group Fddd)."]}}, {"method": "r²SCAN-L", "program": "VASP 6.6.1", "notes": ["In our tests this functional took one or more elements, which it isn't run on, to energies that seem too low by over 0.1 eV per atom. A compound could do the same."], "values": {"formation energy": -2.131}, "volume_above_measured_percent": 1.6}, {"method": "SCAN", "program": "VASP 6.6.1", "values": {"formation energy": -2.203}, "volume_above_measured_percent": 2.1}], "hybrid functionals": [{"method": "B3LYP", "program": "our DFT code", "values": {"formation energy": -2.174}, "volume_above_measured_percent": 5.7, "vCPU_hours": 2.6, "longest_run": "Our DFT code, B3LYP relaxation (48 atoms, 9 k-points, 6 steps): 2.9 min on 32 vCPUs (Intel Xeon)"}, {"method": "HSE06", "program": "our DFT code", "values": {"formation energy": -2.098}, "volume_above_measured_percent": 1.5, "vCPU_hours": 1.6, "longest_run": "Our DFT code, HSE06 relaxation (48 atoms, 9 k-points, 5 steps): 77 s on 32 vCPUs (AMD EPYC)"}, {"method": "HSE06", "program": "VASP 6.6.1", "values": {"formation energy": -2.098}, "volume_above_measured_percent": 1.2}, {"method": "HSE06+D3", "program": "our DFT code", "values": {"formation energy": -2.187}, "volume_above_measured_percent": -2.6, "vCPU_hours": 1.9, "longest_run": "Our DFT code, HSE06+D3 relaxation (48 atoms, 9 k-points, 6 steps): 80 s on 32 vCPUs (AMD EPYC)"}, {"method": "HSEsol", "program": "our DFT code", "values": {"formation energy": -2.132}, "volume_above_measured_percent": -1.3, "vCPU_hours": 14, "longest_run": "Our DFT code, HSEsol relaxation (48 atoms, 9 k-points, 8 steps): 20 min on 32 vCPUs (Intel Xeon)"}, {"method": "PBE0", "program": "our DFT code", "values": {"formation energy": -2.119}, "volume_above_measured_percent": 1.4, "vCPU_hours": 2.5, "longest_run": "Our DFT code, PBE0 relaxation (48 atoms, 9 k-points, 5 steps): 2.2 min on 32 vCPUs (AMD EPYC)"}, {"method": "r²SCAN0", "program": "our DFT code", "values": {"formation energy": -2.293}, "volume_above_measured_percent": 1.6, "vCPU_hours": 4.7, "longest_run": "Our DFT code, r²SCAN0 relaxation (48 atoms, 9 k-points, 8 steps): 6.0 min on 32 vCPUs (Intel Xeon)"}, {"method": "r²SCANh", "program": "our DFT code", "values": {"formation energy": -2.236}, "volume_above_measured_percent": 2.0, "vCPU_hours": 2.0, "longest_run": "Our DFT code, r²SCANh relaxation (48 atoms, 9 k-points, 5 steps): 1.9 min on 32 vCPUs (Intel Xeon)"}]}, "without_a_value": [{"methods": ["AM05 in VASP"], "why": "It gave no result. The electrons did not reach self-consistency."}, {"methods": ["r²SCAN in ABINIT"], "why": "It gave no result. Our own script stopped ABINIT's run of band energies, because its log had been silent for 30 minutes. But ABINIT logs only the first k-point of such a run, so it was probably still working. That is listed as an error, though the stop was ours."}, {"methods": ["OFR2 in VASP"], "why": "Our set-up doesn't run it."}]}